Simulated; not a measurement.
{"material": "amorphous SiO₂/largely crystalline HfO₂ with an oxide layer of 75% La and 25% Zr", "family": "dipole layers between amorphous silica and largely crystalline hafnia", "design": {"dopant": "La", "codopant": "Zr", "share": 25}, "added_cations_1e14_per_cm2": {"La": 5.44, "Zr": 1.81}, "method": "Learned potentials made this structure. NEP89 quenched the two films, and PET-MAD relaxed them, and then, with every mass set to 25 u, melted the middle of the stack at 5000 K, held it at 3200 K for 4.5 ps, cooled it to 1400 K in 9 ps and then to 100 K, and relaxed it. r²SCAN at 500 eV (PAW, Γ point, dipole correction) then relaxed it for up to 12 steps, towards 0.12 eV/Å. Atoms tagged 0 stayed where the potentials put them, and those tagged 2 moved as one body. The undoped stacks' and crystalline oxides' values were calculated beforehand in the DFT code, with the same PAW files. A threshold shift is the vacuum step of a blank, which is the same stack with a layer of HfO₂, less this stack's.", "check_against_measurements": "This method missed its check: for six elements, differences between mean shifts were 0.32 V off, where 0.25 was allowed and predicting no change gives 0.44. That supports a large change's direction, and not its size. The other quantities are unchecked. No measured shift was compared for Zr.", "limits": "There is no silicon channel, gate metal or fixed charge, and the layer was put at the interface by hand. The potentials have no explicit long-range electrostatics. PET-MAD's energies favour large dipoles more than r²SCAN's do, so it probably exaggerates differences between layers. The slab's free faces can set its gap. The melt's height is fixed by an assumed volume for each oxide, which the added thickness mostly repeats.", "note": "This is one small glass. Its step scatters from glass to glass by 0.6 to 1.2 V, depending on the layer, so only the mean of many is a prediction. A state's shares are as the DFT code divides it among the atoms, and another division would give other shares.", "zero_of_the_shifts": "The blank only adds HfO₂ to HfO₂, which should shift nothing, yet its vacuum step lies 0.26 ± 0.05 V from that of the stack with no layer, for an unknown cause. So the zero of these shifts is unsure by about that much, and those from the blank were mostly more negative than the measured ones.", "threshold_shift_of_all_cells_V": {"mean": -0.582, "standard_error": 0.071, "cells": 128, "mean_from_the_stack_with_no_layer": -0.317}, "r2SCAN": {"vacuum_step_hafnia_less_silica_eV": -0.339, "slab_gap_eV": 4.223, "highest_filled_state_shares": {"O": 0.93, "Si": 0.0, "Hf": 0.06, "La": 0.0, "Zr": 0.0}, "lowest_empty_state_shares": {"O": 0.52, "Si": 0.12, "Hf": 0.03, "La": 0.34, "Zr": 0.0}, "threshold_shift_V": -1.351, "largest_force_left_eV_per_angstrom": 0.184, "dopants": {"La": {"effective_coordination_number": 6.01, "oxygen_bond_angstrom": 2.453, "share_of_its_oxygens_on_Si": 0.68, "share_of_its_oxygens_on_Hf": 0.48}, "Zr": {"effective_coordination_number": 5.85, "oxygen_bond_angstrom": 2.103, "share_of_its_oxygens_on_Si": 0.17, "share_of_its_oxygens_on_Hf": 0.92}}, "Si_O_Si_bridges": 39, "oxygens_on_one_Si": 18, "O_O_bonds": 0}, "structure_from_the_learned_potentials": {"cell_angstrom": [10.5, 10.5, 29.0], "elements": "O O O O O O O O O Si O O Si Si O Si Si Si O O O O O O O Si O O O O O Si O O O O O O O O O O Si Si Si O Si O O O Si O O O Si Si O O Si Si Si O Si O Si Si O O Si O Si Si O Hf O O O O O O O Hf Hf O O O Hf Hf O Hf O O O Hf Hf O Hf O O O Hf O O O O O O Hf O O O O Hf O O Hf O Hf Hf O O O O Hf O Hf O O O O O Hf O Hf Hf O Hf Hf O Hf O Hf O O O La La O O O La O O Zr O La Zr La O La O O O O O", "tags": "100100010010101110101101110110001101111000110010000000101110111110110000222121121221112121122211111112121211212221111122122112111222221221222122111111111111111111111", "positions_angstrom": [[2.775, 2.56, 9.831], [7.977, 2.748, 6.661], [0.426, 9.484, 7.243], [8.486, 7.726, 11.663], [2.584, 2.646, 5.533], [4.185, 0.449, 5.994], [9.515, 9.741, 5.056], [1.625, 5.698, 9.682], [2.039, 4.202, 7.56], [7.746, 1.691, 7.856], [9.794, 9.903, 12.094], [6.371, 1.012, 7.4], [2.411, 1.046, 9.276], [0.568, 9.525, 5.617], [2.683, 4.662, 15.364], [5.284, 4.934, 9.407], [1.757, 6.648, 11.019], [9.56, 9.828, 8.031], [5.6, 0.749, 9.989], [1.297, 8.131, 5.119], [5.275, 6.017, 10.62], [3.346, 10.256, 9.508], [8.597, 4.931, 5.419], [4.754, 7.255, 12.746], [7.562, 2.226, 9.392], [1.766, 2.416, 11.149], [0.085, 3.268, 6.031], [2.068, 5.684, 12.284], [5.268, 9.272, 16.394], [8.351, 9.051, 7.275], [9.152, 0.88, 7.861], [5.559, 10.349, 6.652], [9.281, 2.234, 13.978], [7.044, 5.576, 12.571], [2.138, 6.81, 7.295], [1.234, 0.921, 10.44], [9.546, 9.318, 9.576], [6.848, 2.261, 11.887], [2.669, 2.771, 12.434], [9.245, 4.48, 8.003], [2.243, 1.184, 7.686], [7.773, 6.522, 7.37], [8.347, 6.078, 11.724], [4.633, 7.453, 11.175], [9.147, 3.828, 6.495], [1.614, 5.299, 5.236], [9.061, 1.718, 15.561], [8.038, 7.598, 5.034], [1.598, 0.23, 5.284], [6.657, 4.666, 8.63], [1.607, 3.85, 6.041], [4.051, 5.562, 8.553], [10.165, 6.702, 6.399], [6.602, 9.758, 5.513], [6.241, 2.186, 10.416], [1.216, 6.734, 5.96], [0.53, 7.68, 11.088], [9.381, 4.805, 15.136], [4.909, 9.873, 9.435], [2.69, 1.112, 6.116], [3.811, 3.471, 15.721], [8.367, 5.846, 10.065], [9.725, 8.642, 11.121], [5.36, 8.708, 10.457], [9.544, 9.23, 16.087], [8.066, 5.465, 8.551], [5.195, 3.483, 10.226], [10.421, 2.13, 16.39], [8.619, 6.443, 5.998], [5.19, 9.317, 7.884], [2.451, 5.576, 8.308], [8.099, 9.102, 5.664], [5.595, 4.019, 22.149], [4.126, 7.519, 23.536], [2.83, 2.272, 23.911], [4.142, 5.766, 19.243], [5.272, 9.269, 23.962], [6.899, 5.829, 20.316], [9.878, 0.844, 18.917], [8.125, 4.02, 21.959], [1.817, 4.042, 18.284], [6.712, 5.769, 22.44], [1.461, 2.272, 22.436], [1.824, 2.241, 20.228], [6.959, 0.492, 18.312], [2.891, 8.005, 17.763], [1.462, 9.271, 22.434], [0.312, 5.535, 18.833], [0.023, 2.269, 23.963], [3.161, 0.56, 19.808], [0.802, 7.492, 19.102], [2.831, 9.274, 23.909], [2.829, 5.775, 23.91], [4.125, 0.519, 23.539], [8.176, 4.262, 19.888], [4.444, 2.467, 19.843], [3.121, 4.057, 19.828], [4.218, 9.172, 19.785], [8.757, 5.99, 18.218], [4.64, 3.573, 17.18], [5.674, 9.389, 18.363], [2.875, 7.521, 21.952], [1.783, 9.44, 20.284], [5.27, 5.768, 23.962], [9.416, 9.127, 20.102], [8.08, 5.772, 23.916], [7.246, 2.267, 20.211], [5.83, 2.237, 18.374], [0.345, 4.021, 22.15], [4.431, 0.634, 18.129], [0.346, 7.521, 22.149], [0.024, 9.27, 23.962], [9.376, 7.52, 23.542], [9.851, 3.609, 18.984], [7.685, 2.382, 16.073], [2.565, 6.671, 16.242], [9.512, 5.831, 20.434], [9.036, 6.341, 16.232], [4.124, 4.018, 23.54], [8.126, 0.52, 21.957], [6.922, 9.239, 20.258], [8.082, 2.272, 23.917], [8.127, 7.519, 21.958], [0.663, 2.276, 18.224], [1.825, 5.655, 20.336], [6.713, 2.271, 22.442], [4.528, 6.276, 16.438], [7.028, 5.935, 15.983], [0.625, 9.456, 16.457], [2.875, 0.521, 21.953], [5.597, 0.521, 22.15], [9.378, 0.519, 23.54], [0.347, 0.52, 22.146], [1.46, 5.772, 22.436], [2.813, 7.568, 19.724], [5.272, 2.269, 23.966], [6.713, 9.27, 22.439], [8.223, 0.336, 19.9], [5.599, 7.519, 22.148], [9.375, 4.02, 23.543], [8.081, 9.273, 23.914], [8.223, 7.432, 19.777], [2.873, 4.021, 21.955], [0.022, 5.771, 23.964], [8.898, 0.091, 15.532], [4.188, 4.56, 12.535], [9.176, 1.443, 11.702], [3.169, 1.994, 15.642], [0.328, 3.046, 11.49], [3.09, 7.539, 10.71], [7.364, 3.94, 14.308], [0.587, 6.18, 16.83], [6.836, 4.012, 18.362], [5.798, 5.703, 17.863], [9.58, 5.308, 12.403], [3.015, 10.232, 16.171], [0.366, 9.423, 18.64], [5.614, 7.632, 14.861], [3.035, 8.038, 14.993], [0.581, 4.208, 13.667], [6.531, 7.529, 18.35], [9.053, 8.72, 17.59], [9.136, 8.001, 15.116], [4.953, 3.772, 14.54], [1.852, 0.514, 18.225]]}, "structure_after_r2SCAN": {"cell_angstrom": [10.5, 10.5, 29.0], "elements": "O O O O O O O O O Si O O Si Si O Si Si Si O O O O O O O Si O O O O O Si O O O O O O O O O O Si Si Si O Si O O O Si O O O Si Si O O Si Si Si O Si O Si Si O O Si O Si Si O Hf O O O O O O O Hf Hf O O O Hf Hf O Hf O O O Hf Hf O Hf O O O Hf O O O O O O Hf O O O O Hf O O Hf O Hf Hf O O O O Hf O Hf O O O O O Hf O Hf Hf O Hf Hf O Hf O Hf O O O La La O O O La O O Zr O La Zr La O La O O O O O", "tags": "100100010010101110101101110110001101111000110010000000101110111110110000222121121221112121122211111112121211212221111122122112111222221221222122111111111111111111111", "positions_angstrom": [[2.965, 2.596, 9.744], [7.977, 2.748, 6.661], [0.426, 9.484, 7.243], [8.611, 7.816, 11.706], [2.584, 2.646, 5.533], [4.185, 0.449, 5.994], [9.515, 9.741, 5.056], [1.635, 5.789, 9.677], [2.039, 4.202, 7.56], [7.746, 1.691, 7.856], [9.772, 10.12, 11.985], [6.371, 1.012, 7.4], [2.495, 1.092, 9.267], [0.568, 9.525, 5.617], [3.497, 5.29, 14.939], [5.29, 4.953, 9.401], [1.863, 6.779, 10.976], [9.56, 9.828, 8.031], [5.627, 0.821, 9.979], [1.297, 8.131, 5.119], [5.362, 6.111, 10.525], [3.397, 10.285, 9.498], [8.597, 4.931, 5.419], [4.874, 7.312, 12.651], [7.588, 2.276, 9.363], [2.039, 2.543, 11.122], [0.085, 3.268, 6.031], [2.258, 5.86, 12.239], [6.24, 9.823, 15.827], [8.351, 9.051, 7.275], [9.152, 0.88, 7.861], [5.559, 10.349, 6.652], [9.567, 2.644, 13.775], [7.069, 5.816, 12.5], [2.138, 6.81, 7.295], [1.385, 1.047, 10.494], [9.594, 9.304, 9.552], [6.997, 2.295, 11.85], [2.97, 2.858, 12.396], [9.245, 4.48, 8.003], [2.243, 1.184, 7.686], [7.773, 6.522, 7.37], [8.43, 6.17, 11.66], [4.708, 7.527, 11.092], [9.147, 3.828, 6.495], [1.614, 5.299, 5.236], [9.604, 2.153, 15.362], [8.038, 7.598, 5.034], [1.598, 0.23, 5.284], [6.657, 4.666, 8.63], [1.607, 3.85, 6.041], [4.051, 5.562, 8.553], [10.165, 6.702, 6.399], [6.602, 9.758, 5.513], [6.298, 2.234, 10.429], [1.216, 6.734, 5.96], [0.644, 7.832, 11.128], [10.087, 5.226, 15.017], [4.962, 9.932, 9.424], [2.69, 1.112, 6.116], [4.369, 4.082, 15.702], [8.402, 5.944, 10.026], [9.818, 8.782, 11.128], [5.476, 8.8, 10.452], [10.474, 9.767, 15.646], [8.066, 5.465, 8.551], [5.269, 3.548, 10.288], [11.052, 2.695, 15.871], [8.619, 6.443, 5.998], [5.19, 9.317, 7.884], [2.451, 5.576, 8.308], [8.099, 9.102, 5.664], [6.666, 4.64, 21.575], [5.197, 8.141, 22.963], [3.901, 2.894, 23.338], [5.136, 6.512, 18.749], [6.343, 9.89, 23.388], [7.928, 6.462, 19.755], [10.945, 1.421, 18.307], [9.196, 4.642, 21.385], [2.792, 4.715, 17.702], [7.783, 6.39, 21.866], [2.532, 2.894, 21.863], [2.886, 2.89, 19.585], [8.018, 1.025, 17.835], [3.774, 8.725, 17.202], [2.534, 9.892, 21.86], [1.335, 6.116, 18.31], [1.094, 2.89, 23.389], [4.245, 1.198, 19.257], [1.835, 8.063, 18.606], [3.902, 9.895, 23.335], [3.9, 6.397, 23.337], [5.196, 1.141, 22.965], [9.219, 4.885, 19.282], [5.503, 2.997, 19.387], [4.184, 4.614, 19.185], [5.255, 9.788, 19.185], [9.713, 6.534, 17.74], [5.302, 4.291, 17.069], [6.71, 10.0, 17.797], [3.947, 8.142, 21.378], [2.836, 10.043, 19.755], [6.341, 6.39, 23.388], [10.493, 9.744, 19.576], [9.151, 6.394, 23.342], [8.316, 2.893, 19.592], [6.957, 2.81, 17.862], [1.416, 4.643, 21.576], [5.503, 1.282, 17.528], [1.418, 8.143, 21.575], [1.095, 9.892, 23.388], [10.447, 8.142, 22.968], [10.885, 4.183, 18.384], [8.263, 2.807, 16.012], [3.43, 7.402, 15.697], [10.552, 6.421, 19.901], [9.936, 6.976, 15.809], [5.195, 4.64, 22.966], [9.197, 1.142, 21.384], [7.994, 9.829, 19.711], [9.153, 2.894, 23.343], [9.198, 8.141, 21.384], [1.758, 2.854, 17.522], [2.875, 6.219, 19.774], [7.784, 2.893, 21.868], [5.379, 6.893, 15.904], [7.891, 6.66, 15.483], [1.518, 10.185, 15.936], [3.946, 1.143, 21.379], [6.668, 1.143, 21.576], [10.449, 1.141, 22.967], [1.418, 1.142, 21.572], [2.532, 6.394, 21.862], [3.827, 8.17, 19.206], [6.343, 2.891, 23.393], [7.784, 9.892, 21.865], [9.33, 0.93, 19.354], [6.67, 8.141, 21.575], [10.446, 4.642, 22.97], [9.152, 9.895, 23.341], [9.266, 8.056, 19.234], [3.944, 4.643, 21.382], [1.094, 6.393, 23.39], [9.532, 0.541, 15.327], [4.596, 4.788, 12.657], [9.364, 1.749, 11.572], [3.331, 2.838, 15.877], [0.647, 3.28, 11.404], [3.186, 7.654, 10.58], [7.948, 4.502, 14.279], [1.504, 6.828, 16.29], [7.738, 4.702, 17.804], [6.698, 6.402, 17.408], [9.531, 5.273, 12.382], [3.992, 10.846, 15.694], [1.442, 10.002, 18.129], [6.469, 8.183, 14.251], [3.839, 8.839, 14.511], [1.064, 4.289, 13.623], [7.558, 8.159, 17.8], [10.094, 9.102, 17.12], [10.165, 8.58, 14.6], [5.511, 3.8, 14.53], [2.894, 1.045, 17.734]]}, "run_times": ["melt and quench of 2 cells with the learned potential PET-MAD, 64 runs (165 atoms): 2,070 to 5,464 s each on 4 vCPUs (AMD EPYC, Intel Xeon).", "r²SCAN relaxation, 128 runs (165 atoms): 116 to 907 s each on 16 vCPUs (AMD EPYC, Intel Xeon).", "HSE06 single point, 4 runs (165 atoms): 551 to 879 s each on 16 vCPUs (AMD EPYC, Intel Xeon)."]}